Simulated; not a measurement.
{"formula": "SrHAsO4·H2O", "space_group": "Pbca", "property": "orbital make-up of the electronic states", "method": {"name": "r²SCAN, with Löwdin's projections of the states", "program": "our DFT code", "known_error": "In our tests on 61 crystals, our DFT code and VASP agreed within 0.05 eV on a centre and 1 point on a share nine times in ten, but another choice of orbitals often changes a share by 10 to 60% of itself, and typically moves a centre by 0.1 eV, or by 0.3 for an early metal's d and 0.7 for a metal's p."}, "notes": ["Our DFT code projects the states on free atoms' orbitals, made orthogonal by Löwdin's method, and our own script averages over energy, so counts and shares are approximate.", "A shell's centre is the mean energy of the middle 80% of its filled states, over all its element's atoms, and its marks are the means around their 10% and 90% points. Its count includes its share of the bonds, so a formally empty shell has one too.", "What a shell has below the lowest energy that is counted, as in the 2s bands of N, O and F, is left out, so its count can be short.", "Energies are from the valence-band top, and states are counted down to −12 eV, or −17 for As 4s. A shell may have gaps between its marks, so its centre is a mean and needn't be a level. Weight in a distant band can pull a mark far out, and the centre too.", "The shares of the highest filled and the lowest empty state are means over any states that are degenerate with them. Those within 0.3 eV can differ, since a flatter band nearby can outweigh that state.", "The empty d shell of Sr is projected on for the shares, and not for the counts.", "The d shell of Sr is wide enough to take in part of the neighbours' states, so its weight in the filled states can be too high.", "The remaining notes are on the crystal's structure and ground state.", "The gap in r²SCAN is typically 20 to 30% too narrow, by our tests."], "caution": "Some of these results are doubtful; see the notes after them.", "structure": {"cell": {"a": 7.465, "b": 8.442, "c": 14.212}, "sites": [["Sr", "8c", 0.1356, 0.1779, 0.0832], ["H", "8c", 0.055, 0.6681, 0.6223], ["H", "8c", 0.1025, 0.6021, 0.7222], ["H", "8c", 0.2271, 0.7523, 0.3052], ["As", "8c", 0.1443, 0.0532, 0.3872], ["O", "8c", 0.0136, 0.6591, 0.0566], ["O", "8c", 0.0749, 0.6198, 0.8421], ["O", "8c", 0.1386, 0.5982, 0.6556], ["O", "8c", 0.1716, 0.5417, 0.4535], ["O", "8c", 0.1975, 0.1612, 0.2847]], "relaxed_in": "r²SCAN", "starting_structure": "a measured one from the Crystallography Open Database"}, "values": {"filled_shells": {"H 1s": {"electrons_per_atom": 0.4, "centre_eV": -6.23, "lower_mark_eV": -7.8, "upper_mark_eV": -3.4}, "As 4s": {"electrons_per_atom": 0.5, "centre_eV": -7.89, "lower_mark_eV": -8.4, "upper_mark_eV": -5.8}, "As 4p": {"electrons_per_atom": 1.2, "centre_eV": -3.98, "lower_mark_eV": -6.0, "upper_mark_eV": -2.4}, "O 2p": {"electrons_per_atom": 5.0, "centre_eV": -2.09, "lower_mark_eV": -6.0, "upper_mark_eV": -0.3}}, "shares_within_0.3_eV_of_the_valence_band_top_percent": {"O 2p": 97, "Sr 4d": 1, "the rest": 1}, "shares_within_0.3_eV_of_the_conduction_band_bottom_percent": {"O 2p": 17, "As 4s": 16, "H 1s": 7, "Sr 4d": 2, "the rest": 59}, "shares_of_the_highest_filled_state_percent": {"O 2p": 97, "Sr 4d": 1, "the rest": 1}, "shares_of_the_lowest_empty_state_percent": {"As 4s": 15, "O 2p": 14, "H 1s": 7, "Sr 4d": 2, "the rest": 63}}, "ground_state": {"method": "r²SCAN", "program": "our DFT code", "energy_above_hull_meV_per_atom": 0, "magnetic_order": "none"}, "notes_on_the_results": {"notes": ["The rest of the states lies in shells that aren't named, such as most elements' outer s, or in no orbital, as between the atoms. At the conduction-band bottom it is so large that the named shells are a poor description. Most metals' empty p shells aren't projected on, so their neighbours' counts and shares take in part of that weight."]}, "run_times": {"this_property": ["Our DFT code, r²SCAN single point with density of states, 2 runs (80 atoms, 36 k-points, 224-point k-mesh for the density of states): 2.6 to 3.8 min each on 16 vCPUs.", "Of these, the runs added for the analysis of the shells (methods run: r²SCAN) used 42 vCPU-minutes.", "Of these, the runs added for the analysis of the band edges (methods run: r²SCAN) used 61 vCPU-minutes.", "A calculation may also rest on runs that weren't added for it."]}}